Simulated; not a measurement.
{"formula": "Mn3(P2O7)2", "space_group": "P-1", "property": "magnetic ordering temperature, exchange couplings and magnons", "method": {"name": "r²SCAN+U (U = 1.7 eV on Mn) fit to collinear orders' energies, with a classical Monte Carlo", "program": "The DFT code and UppASD 6.0.2", "known_error": "On oxides and fluorides with a U it was mostly too low, and came within a quarter of the measured ordering temperature for 7 of 9 in our first test but only 1 of 11 in a second, where it gave 0.1 to 2 times the measured one, and it was far too high for a ferromagnetic iodide."}, "notes": ["These values belong to the calculated collinear order, which may well not be the real one, and another order would have others.", "The couplings are from the energies of collinear orders, with the relaxed crystal held. 27 runs were made, in cells of up to 42 atoms. The k-meshes have 75 to 160 points.", "The model leaves out anisotropy, which can hold a collinear order against a small gain.", "The Curie–Weiss temperature is much rougher than an ordering temperature, and can have the wrong sign where couplings compete.", "A coupling's neighbours are the number of such pairs that an atom of its first site has, on average.", "With a U the couplings and magnons may still be too strong. Classical spins order too low, which can hide that in the temperature.", "An element's sites are numbered as they come in the structure.", "The remaining notes are on the crystal's structure and ground state.", "In our tests on oxides, the gap in r²SCAN with a U missed measured ones by 0.5 eV on average, and was about as often too wide as too narrow.", "r²SCAN+U can choose the wrong magnetic order, or give one to a crystal that really has none."], "caution": "Some of these results are doubtful; see the notes after them.", "structure": {"cell": {"a": 5.995, "b": 6.58, "c": 7.564, "alpha": 79.73, "beta": 73.62, "gamma": 74.79}, "sites": [["Mn", "1a", 0, 0, 0], ["Mn", "2i", 0.2467, 0.4675, 0.3378], ["P", "2i", 0.212, 0.6982, 0.6875], ["P", "2i", 0.3661, 0.3031, 0.9309], ["O", "2i", 0.061, 0.9019, 0.7644], ["O", "2i", 0.0811, 0.6141, 0.5734], ["O", "2i", 0.2161, 0.5353, 0.8713], ["O", "2i", 0.2458, 0.1468, 0.8872], ["O", "2i", 0.3367, 0.2964, 0.1358], ["O", "2i", 0.3771, 0.7165, 0.18], ["O", "2i", 0.46, 0.7008, 0.5747]], "relaxed_in": "r²SCAN+U (U = 1.7 eV on Mn)", "starting_structure": "a calculated one from the Materials Project"}, "values": {"curie_temperature_K": null, "mean_field_temperature_K": null, "curie_weiss_temperature_K": 303, "model_keeps_the_order": false, "magnon_bandwidth_meV": null, "mean_spins_with_what_they_induce_μB": {"Mn1": 4.0, "Mn2": 4.5}, "chief_couplings": [{"pair": "Mn2–Mn2", "distance_Å": 3.25, "neighbours": 1, "J_meV": 88.8}, {"pair": "Mn2–Mn2", "distance_Å": 4.55, "neighbours": 1, "J_meV": -4.6}, {"pair": "Mn2–Mn2", "distance_Å": 5.16, "neighbours": 1, "J_meV": 19.1}, {"pair": "Mn2–Mn2", "distance_Å": 6.0, "neighbours": 2, "J_meV": 4.0}, {"pair": "Mn2–Mn2", "distance_Å": 6.49, "neighbours": 1, "J_meV": -14.6}, {"pair": "Mn2–Mn2", "distance_Å": 6.49, "neighbours": 1, "J_meV": 10.9}, {"pair": "Mn2–Mn2", "distance_Å": 6.58, "neighbours": 2, "J_meV": -7.6}, {"pair": "Mn2–Mn2", "distance_Å": 7.26, "neighbours": 1, "J_meV": 3.7}, {"pair": "Mn1–Mn2", "distance_Å": 5.05, "neighbours": 2, "J_meV": 2.0}, {"pair": "Mn1–Mn2", "distance_Å": 6.15, "neighbours": 2, "J_meV": 2.2}, {"pair": "Mn1–Mn2", "distance_Å": 6.24, "neighbours": 2, "J_meV": 3.1}]}, "ground_state": {"method": "r²SCAN+U", "program": "dft", "energy_above_hull_meV_per_atom": 60, "magnetic_order": "ferromagnetic", "kind_of_order_is_decided_in_this_method": false}, "notes_on_the_results": {"notes": ["They are fitted to E = −Σ J e·e over pairs of unit vectors, so a positive J favours parallel spins. There are 16 couplings, out to 7.3 Å, which take in those of longer bonds. Of the couplings, 5 are too small to tell from none, and taken as none. The fit misses the energies by 1.4 meV per spin, where those energies span 89 meV per spin. So large a misfit could hide weak couplings that matter, so the results are rough. In this method it is a metal, whose couplings can reach much further than these cells show, so the fit is rougher than an insulator's.", "All of one atom's couplings add up to: Mn1 +14.8, Mn2 +103 meV.", "Cooled in UppASD, the model ends in a spiral or canted state, 14 meV per spin below this order. That gain is 27.0% of the cooled state's energy. In that state the Mn2–Mn2 pairs at 6.49 Å that are parallel in this order have a mean cosine of −0.06, and the Mn2–Mn2 pairs at 6.58 Å that are parallel in this order have a mean cosine of −0.87.", "In a classical Monte Carlo (UppASD) the cooled state orders at 292 K, against 573 K in mean field. Since that state isn't the collinear order that was calculated, neither of its temperatures is given as a value.", "With the same couplings, quantum spins that all had one S would have mean-field and Curie–Weiss temperatures (S + 1)/S times as large as these classical ones. But the model's moments differ in size, and if the real spins do too, no such factor holds.", "The remaining notes are on the crystal's structure and ground state.", "Another structure of this formula, one from the Materials Project in space group P2_1/c, lies 36 meV per atom below the crystal.", "The magnetic order is undecided, since the lowest states are too close to rank with confidence.", "The gap depends on the order: in r²SCAN+U and on the same k-points, another state, with opposed spins and no net moment, has a gap of 0.27 eV."]}, "run_times": {"this_property": ["r²SCAN+U single point, 27 runs (spin-polarised): from 31 s (21 atoms, 160 k-points) to 2.0 min (42 atoms, 84 k-points) on 16 vCPUs (AMD EPYC), summing to 25 min.", "UppASD, classical Heisenberg Monte Carlo temperature scan with the model's ground state (3 spins and 16 couplings per cell, supercells of some thousands of spins): 30 s on 16 vCPUs (AMD EPYC).", "Together these used 6.7 vCPU-hours."]}}